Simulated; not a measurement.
{"formula": "YAg(SO4)2", "space_group": "P2_1/m", "property": "electric field gradients and quadrupole couplings", "method": {"name": "r²SCAN", "program": "dft", "known_error": "In our tests on 74 crystals, 83 quadrupole couplings of various elements lay typically 10% from the measured ones, and within 25% four times in five, though small ones can be far off."}, "notes": ["The gradients are for atoms at rest. Vzz is the tensor's principal value of largest size. A coupling is the size of eQVzz/h, for the isotope's tabulated quadrupole moment Q (Stone, IAEA, INDC(NDS)-0833, 2021). A site's number counts its element's sites in the structure's order.", "The remaining notes are on the crystal's structure and ground state.", "r²SCAN puts Cu's and Ag's filled d levels too high, so such a compound's gap is typically 0.8 to 1.5 eV too narrow, and can close."], "caution": "Some of these results are doubtful; see the notes after them.", "structure": {"cell": {"a": 4.712, "b": 6.862, "c": 9.926, "beta": 95.3}, "sites": [["Ag", "2e", 0.1595, 0.25, 0.36], ["Y", "2e", 0.1576, 0.25, 0.8305], ["S", "2e", 0.631, 0.25, 0.0721], ["S", "2e", 0.6834, 0.25, 0.6061], ["O", "2e", 0.3157, 0.25, 0.0612], ["O", "2e", 0.3839, 0.25, 0.6395], ["O", "2e", 0.6911, 0.25, 0.4602], ["O", "2e", 0.7108, 0.25, 0.9291], ["O", "4f", 0.1623, 0.5803, 0.3263], ["O", "4f", 0.2547, 0.5759, 0.8562]], "relaxed_in": "r²SCAN", "starting_structure": "a guess, made by putting other elements into another crystal's structure, and relaxing or resizing it with learned potentials"}, "values": {"sites": {"Ag": {"Vzz_1e21_V_per_m2": -8.98, "asymmetry": 0.85}, "Y": {"Vzz_1e21_V_per_m2": 5.73, "asymmetry": 0.58}, "S1": {"Vzz_1e21_V_per_m2": 1.45, "asymmetry": 0.15, "isotope": "33S", "quadrupole_coupling_size_MHz": 2.43, "highest_NQR_line_MHz": 1.22}, "S2": {"Vzz_1e21_V_per_m2": -2.51, "asymmetry": 0.19, "isotope": "33S", "quadrupole_coupling_size_MHz": 4.21, "highest_NQR_line_MHz": 2.12}, "O1": {"Vzz_1e21_V_per_m2": 13.3, "asymmetry": 0.19, "Vzz_axis": "towards a neighbouring S", "isotope": "17O", "quadrupole_coupling_size_MHz": 8.2, "highest_NQR_line_MHz": 2.44}, "O2": {"Vzz_1e21_V_per_m2": 13.3, "asymmetry": 0.07, "Vzz_axis": "towards a neighbouring S", "isotope": "17O", "quadrupole_coupling_size_MHz": 8.25, "highest_NQR_line_MHz": 2.47}, "O3": {"Vzz_1e21_V_per_m2": 12.5, "asymmetry": 0.12, "Vzz_axis": "along c (towards a neighbouring S)", "isotope": "17O", "quadrupole_coupling_size_MHz": 7.76, "highest_NQR_line_MHz": 2.32}, "O4": {"Vzz_1e21_V_per_m2": 13.5, "asymmetry": 0.28, "Vzz_axis": "towards a neighbouring S", "isotope": "17O", "quadrupole_coupling_size_MHz": 8.35, "highest_NQR_line_MHz": 2.47}, "O5": {"Vzz_1e21_V_per_m2": 13.4, "asymmetry": 0.34, "Vzz_axis": "towards a neighbouring S", "isotope": "17O", "quadrupole_coupling_size_MHz": 8.32, "highest_NQR_line_MHz": 2.44}, "O6": {"Vzz_1e21_V_per_m2": 13.8, "asymmetry": 0.05, "Vzz_axis": "towards a neighbouring S", "isotope": "17O", "quadrupole_coupling_size_MHz": 8.56, "highest_NQR_line_MHz": 2.57}}}, "ground_state": {"method": "r²SCAN", "program": "dft", "energy_above_hull_meV_per_atom": 0, "magnetic_order": "none"}, "notes_on_the_results": {"notes": ["By Löwdin's projections, O4's p orbital along the axis of Vzz holds 1.45 electrons, and the two across it 1.79 each on average; O5's p orbital along the axis of Vzz holds 1.45 electrons, and the two across it 1.78 each on average; O6's p orbital along the axis of Vzz holds 1.45 electrons, and the two across it 1.78 each on average. These counts move charge from anions to cations, so they compare only between sites with like neighbours, and to about 0.03 electron. In our tests such counts followed large changes of a gradient, but not always those of about 10%.", "Where the asymmetry is near 1, Vzz's sign and axis say little."]}, "run_times": {"this_property": ["r²SCAN single point with electric field gradients (24 atoms, 120 k-points): 9 s on 16 vCPUs (AMD EPYC).", "r²SCAN single point (24 atoms, 120 k-points): 14 s on 16 vCPUs (AMD EPYC).", "Together these used 6.1 vCPU-minutes."]}}